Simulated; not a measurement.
{"formula": "BaZnAsF", "space_group": "P4/nmm", "property": "point defect", "of": {"defect": "C on As's site"}, "method": {"name": "HSE06 supercell at one k-point, with the atoms held where r²SCAN left them after a search in PBEsol, and corrected for its size", "program": "VASP 6.6.1, with our DFT code for the band gap and the permittivities, and pydefect 0.10.1 for the correction", "known_error": "Only two deep acceptors' levels were checked, which were 0.06 and 0.13 eV deeper than measured; it binds localised holes less deeply than our study in r²SCAN, by up to 2 eV in the widest gaps."}, "notes": ["Charges from +1 to −1 were calculated, in a supercell of 48 atoms whose images lie 9.5 Å apart. There, at one mean-value k-point, away from Γ, VASP relaxed seven defect structures with PBEsol, and then, with r²SCAN, the best at each charge that the defect held. A relaxation stops, often at its first step in the second functional, once it is predicted to gain under 4 meV more in the first or 8 meV in the second, and that gain is counted. One that runs out of steps may have up to 50 meV left. The size correction (after Kumagai and Oba) uses a static permittivity of 13.5 to 17.8 by axis.", "Only the nearest neighbours are listed, so longer bonds may be left out."], "structure": {"origin_choice": 2, "cell": {"a": 4.234, "c": 9.566}, "sites": [["Ba", "2c", 0.25, 0.25, 0.3366], ["Zn", "2a", 0.75, 0.25, 0], ["As", "2c", 0.25, 0.25, 0.8455], ["F", "2b", 0.75, 0.25, 0.5]], "relaxed_in": "r²SCAN", "starting_structure": "a calculated one from the Materials Project"}, "values": {"host_band_gap_eV": 1.01, "stable_charges": [0, -1], "further_charges_may_be_stable": true, "transition_levels": [{"charges": "0/-1", "above_valence_band_eV": 0.46, "below_conduction_band_eV": 0.55}]}, "ground_state": {"method": "r²SCAN", "program": "our DFT code", "energy_above_hull_meV_per_atom": 0, "magnetic_order": "none"}, "notes_on_the_results": {"notes": ["VASP then ran HSE06 on three of the defect's structures and on the perfect cell, with the atoms held. Those are the states that were stable in r²SCAN or might become so, and the hybrid hasn't tested any other charge. The valence-band top is the perfect cell's highest level, moved by r²SCAN's step from its k-point to the true top, and the gap of 1.0 eV is HSE06's by our DFT code.", "As the Fermi level rises through the gap, the defect's charge goes from 0 to −1. (0/−1) lies 0.46 eV above the valence-band top and 0.55 eV below the conduction-band bottom. No positive state was found to be stable in the gap (but no starting structure put a second hole into the first one's distortion).", "Counting from the valence-band top, the study from r²SCAN's energies, in the same gap, has (0/−1) at 0.47 eV. That study's energy at a charge of 0 isn't plain r²SCAN's, whose self-interaction tends to spread a carrier. The trapped hole's energy is taken from its orbital, as calculated in the same structure without that carrier.", "At a charge of −1, it has 4 Zn at 2.14 Å and 4 Ba at 3.51 to 3.53 Å, where As had 4 Zn at 2.58 Å and 4 Ba at 3.46 Å. At a charge of 0, with one unpaired electron and 64% of the atoms' spin on one C, it has 4 Zn at 2.13 Å, where As had 4 Zn at 2.58 Å and 4 Ba at 3.46 Å (of which 4 Ba are now 3.72 to 3.77 Å away), and lies 0.5 Å off the site.", "With self-interaction taken out, the study in r²SCAN traps a hole 0.47 eV from the valence-band top, at a charge of 0. Methods can differ by half an eV or more on such a carrier, even on one structure.", "The remaining notes are on the crystal's structure and ground state.", "At its size, the gap in r²SCAN is typically 20 to 40% too narrow, by our tests, and can be under half the real one."]}, "run_times": {"this_property": ["Our DFT code, r²SCAN single point (8 atoms, 64 k-points): 8 s on 4 vCPUs (AMD EPYC).", "Our DFT code, HSE06 single point (8 atoms, 147 k-points): 38 s on 16 vCPUs (AMD EPYC).", "Our DFT code, r²SCAN single point with band energies (8 atoms, 147 k-points, bands at 4 k-points): 7 s on 4 vCPUs (AMD EPYC).", "Our DFT code, r²SCAN DFPT Γ-point phonons, permittivity and Born charges with their ground state (8 atoms, 256 k-points, further k-points of its own for the field's response): 78 s on 16 vCPUs (AMD EPYC).", "pydefect, finite-size charge corrections, 12 runs: 2 to 3 s each on 4 vCPUs, summing to 28 s.", "Its runs, timed or not, include those on the perfect crystal, and the semilocal search for the defect's structures."]}}